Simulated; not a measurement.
{"formula": "Sr4Al6CrO16", "space_group": "I-4m2", "property": "dielectric response", "method": {"name": "r²SCAN perturbation theory, at 0 K", "program": "dft"}, "notes": ["The indices and the reflectance, at normal incidence, hold well below the gap and above the vibrations, and the polarisability is by Clausius and Mossotti's relation. A single permittivity is a mean over directions, and the single index and the reflectance follow from the mean electronic permittivity. The principal indices are listed lowest first, and the birefringence is their spread.", "Tensors have x along a and y in the plane of a and b, and a Born tensor is that of the atom at its site's listed position, with a row for each direction of the field. An element's sites are numbered in the structure's order.", "The listed frequencies are harmonic, at Γ and transverse, with each degenerate set given once, and a negative one is imaginary. Stability away from Γ wasn't calculated.", "The remaining notes are on the crystal's structure and ground state.", "In a chromate or an alkali metal's vanadate, the gap in r²SCAN can be too wide, as four were by 15 to 23% in our tests."], "structure": {"cell": {"a": 9.402, "c": 9.552}, "sites": [["Sr", "8g", 0.2435, 0.2435, 0], ["Al", "2a", 0, 0, 0], ["Al", "2b", 0, 0, 0.5], ["Al", "8i", 0.2485, 0, 0.2532], ["Cr", "2c", 0, 0.5, 0.25], ["O", "8h", 0.3388, 0.8388, 0.25], ["O", "8i", 0.1553, 0, 0.0966], ["O", "8i", 0.1635, 0, 0.4145], ["O", "8i", 0.3572, 0, 0.8507]], "relaxed_in": "r²SCAN", "starting_structure": "a calculated one from the Materials Project"}, "values": {"static_permittivity": null, "electronic_permittivity": 2.64, "ionic_permittivity": null, "refractive_index": 1.62, "principal_refractive_indices": [1.623, 1.623, 1.628], "birefringence": 0.005, "reflectance_below_the_gap": 0.057, "electronic_polarisability_Å3_per_formula_unit": 35.6, "static_permittivity_tensor": null, "electronic_permittivity_tensor": [[2.63, 0, 0], [0, 2.63, 0], [0, 0, 2.65]], "born_charges_e": [{"site": "Sr", "mean": 2.47, "tensor": [[2.47, 0.04, 0.12], [0.04, 2.47, -0.12], [0.05, -0.05, 2.48]]}, {"site": "Al1", "mean": 2.62, "tensor": [[2.77, 0, 0], [0, 2.77, 0], [0, 0, 2.33]]}, {"site": "Al2", "mean": 2.43, "tensor": [[2.58, 0, 0], [0, 2.58, 0], [0, 0, 2.12]]}, {"site": "Al3", "mean": 2.46, "tensor": [[2.15, 0, -0.07], [0, 2.61, 0], [0.01, 0, 2.63]]}, {"site": "Cr", "mean": 2.87, "tensor": [[2.81, 0, 0], [0, 2.81, 0], [0, 0, 3.01]]}, {"site": "O1", "mean": -1.82, "tensor": [[-1.85, 0.48, 0.04], [0.48, -1.85, -0.04], [-0.01, 0.01, -1.77]]}, {"site": "O2", "mean": -1.92, "tensor": [[-1.93, 0, -0.42], [0, -1.85, 0], [-0.43, 0, -1.97]]}, {"site": "O3", "mean": -1.8, "tensor": [[-1.84, 0, 0.52], [0, -1.72, 0], [0.5, 0, -1.85]]}, {"site": "O4", "mean": -1.38, "tensor": [[-1.97, 0, 1.15], [0, -0.76, 0], [1.12, 0, -1.4]]}], "infrared_active_frequencies_cm-1": [-32, 36, 79, 83, 93, 133, 146, 153, 159, 173, 185, 230, 298, 302, 374, 378, 378, 381, 387, 399, 413, 483, 514, 613, 622, 684, 853, 887, 897, 899, 909, 941, 959, 985], "permittivity_that_each_adds": null, "other_optical_frequencies_cm-1": [-67, 54, 120, 128, 132, 136, 151, 161, 240, 338, 344, 345, 345, 375, 382, 388, 406, 480, 518, 682, 882, 935, 952, 989], "highest_polar_longitudinal_frequency_cm-1": 992}, "ground_state": {"method": "r²SCAN", "program": "dft", "energy_above_hull_meV_per_atom": 8, "magnetic_order": "none"}, "notes_on_the_results": {"notes": ["The static permittivity is too unsure to count as a result. A vibration at Γ is imaginary, at 67i cm⁻¹, so in r²SCAN the crystal would distort, unless zero-point motion or heat holds it. The ions' response holds only at a minimum. Moving the atoms along the vibration at 67i cm⁻¹ would lower the space group to I-4. From the electrons and the real vibrations alone, the static permittivity would be 6.09 in the plane of a and b and 17.5 along c, with a mean of 9.91. That leaves out a polar vibration that came out imaginary or at zero, so a real crystal's value may be far higher for a field along that vibration's dipole.", "The lowest optical vibration's kinetic energy is 50% Sr and 50% O, and the highest one's 81% O and 19% Al.", "By site, the lowest vibration's kinetic energy is 50% Sr and 47% O4.", "The remaining notes are on the crystal's structure and ground state.", "The crystal lies 8 meV per atom above another structure of this formula, in space group Pna2_1."], "on_the_method": {"known_error": "In our tests against measurements, in r²SCAN, electronic permittivities under 5, in transition metals' compounds, were typically 10% off (4 crystals)."}}, "run_times": {"this_property": ["r²SCAN DFPT Γ-point phonons, permittivity and Born charges with their ground state (27 atoms, 32 k-points, further k-points of its own for the field's response): 57 s on 16 vCPUs (AMD EPYC)."]}}